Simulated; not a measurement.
{"formula": "Zr3Co2Au3", "space_group": "P-62m", "property": "relaxed structure and formation energy", "method": {"name": "r²SCAN", "program": "our DFT code", "known_error": "On magnetic metals in our tests, it missed measured formation enthalpies by 0.08 eV per atom and volumes by 2% on average. Its competing phases and elements may have used any of our builds. Put on one zero, their energies agreed within 0.13 meV per atom in nine of ten, but about one magnetic run in fifty ended in another state."}, "notes": ["A learned potential took the relaxation's first steps, and DFT finished it. No distortion of lower symmetry was looked for, except any that an order of spins or orbitals brings, so the crystal may be unstable against one.", "The values with spin–orbit coupling rest on a further run, with no atom moved and the spins started along c. All the others leave it out. In our tests on six compounds, our DFT code and VASP differed by 0.01 eV per atom on average in the coupling's effect on the formation energy.", "The hull is built from a list of measured and predicted phases of these elements, in the same method. Most of those were relaxed by a learned potential and then loosely by DFT, which in a few left the potential's cell as it was.", "In our tests the cohesive energies of 22 transition metals missed by 0.4 eV per atom on average, and a compound carries its elements' errors in proportion.", "The states at the Fermi level are averaged over about 0.1 eV.", "The formation energy is relative to ω-Zr (lower in r²SCAN than its usual form), ferromagnetic fcc Co (lower in r²SCAN than its usual form) and fcc Au.", "Our list of phases has no other structure of this formula, so none was compared.", "r²SCAN puts the magnetic metals Cr, Fe and Co too low in energy beside many of their compounds, so one that has been made can seem unstable, most of all where that element is among its competing phases. In our tests, the formation energies of CoSb, Co₂P, Zr₂Co, HfCo₂, FeGe, FeSi and Cr₃Si lay about 0.1 to 0.2 eV per atom above measured ones, but those of Pt's alloys with Cr or Fe (CrPt₃, FePt, FePt₃ and Fe₃Pt) lay about as far below.", "r²SCAN can give a metal moments that are too large, or that the real one lacks, and can choose the wrong order."], "structure": {"cell": {"a": 7.027, "c": 3.236}, "sites": [["Zr", "3f", 0.4175, 0, 0], ["Co", "2d", "1/3", "2/3", 0.5], ["Au", "3g", 0.7656, 0, 0.5]], "relaxed_in": "r²SCAN", "before_relaxation": {"source": "a guess, made by putting other elements into a known structure and scaling its cell", "space_group": "P-62m", "cell": {"a": 7.076, "c": 3.231}, "sites": [["Zr", "3f", 0.4213, 0, 0], ["Co", "2d", "1/3", "2/3", 0.5], ["Au", "3g", 0.7655, 0, 0.5]]}}, "values": {"formation_energy_eV_per_atom": -0.48, "energy_above_hull_meV_per_atom": 22, "cohesive_energy_eV_per_atom": 5.08, "band_gap_eV": 0.0, "states_at_fermi_level_per_eV_per_atom": 0.55, "unenhanced_sommerfeld_coefficient_mJ_per_K2_per_mol_of_atoms": 1.3, "density_g_per_cm3": 11.79, "volume_Å3_per_atom": 17.3, "magnetic_order": "antiferromagnetic", "kind_of_order_is_decided_in_this_method": true, "net_moment_μB_per_formula_unit": 0.0, "formation_energy_with_spin_orbit_eV_per_atom": -0.504, "band_gap_with_spin_orbit_eV": 0.0, "states_at_fermi_level_with_spin_orbit_per_eV_per_atom": 0.54, "dimensions_of_bonding": 3, "is_polar": false, "nearest_neighbours_Å": {"Zr–Co": 2.66, "Co–Au": 2.76}, "neighbours": {"Zr": "4 Co at 2.66 Å, 6 Au (2 at 2.93 and 4 at 3.02 Å) and 2 Zr at 3.24 Å", "Co": "6 Zr at 2.66 Å and 3 Au at 2.76 Å", "Au": "2 Co at 2.76 Å, 4 Au (2 at 2.85 and 2 at 3.24 Å) and 6 Zr (2 at 2.93 and 4 at 3.02 Å)"}, "shortest_distances_of_other_pairs_Å": {"Co–Co": 3.24}, "lowest_mixture_of_other_formulas": [{"formula": "Zr7Au10", "space_group": "Cmce", "share_of_atoms": 0.637, "formation_energy_eV_per_atom": -0.652, "structure_is_by_analogy": true}, {"formula": "Zr6Co23", "space_group": "Fm-3m", "share_of_atoms": 0.235, "formation_energy_eV_per_atom": -0.195, "structure_is_from": "the Materials Project"}, {"formula": "ZrCo", "space_group": "Pm-3m", "share_of_atoms": 0.128, "formation_energy_eV_per_atom": -0.318, "structure_is_from": "the Materials Project"}], "energy_above_that_mixture_meV_per_atom": 22}, "run_times": {"relaxation_and_ground_state": ["The learned potential PET-OMat, first guess at the structure, which DFT may not use (8 atoms): 8 s on 4 vCPUs (AMD EPYC).", "Our DFT code, r²SCAN single point, 6 runs: from 14 s (8 atoms, 112 k-points, spin-polarised) to 1.7 min (16 atoms, 6×6×6 k-mesh, spin-polarised, light settings) on 4 vCPUs (AMD EPYC), summing to 3.8 min.", "Our DFT code, r²SCAN single point, 4 runs (spin-polarised): from 9 s (8 atoms, 735 k-points) to 1.7 min (16 atoms, 216 k-points, light settings) on 16 vCPUs (AMD EPYC), summing to 2.8 min.", "Our DFT code, r²SCAN relaxation, 2 runs (8 atoms, 324 k-points, spin-polarised): 19 s (5 steps) and 20 s (4 steps) on 16 vCPUs (AMD EPYC).", "Our DFT code, r²SCAN single point (16 atoms, 6×6×6 k-mesh, spin-polarised, light settings): 8.0 min on 4 vCPUs (AMD EPYC).", "Our DFT code, r²SCAN single point, 3 runs (spin-polarised, light settings): from 1.8 min (32 atoms, 108 k-points) to 2.9 min (16 atoms, 216 k-points) on 16 vCPUs (AMD EPYC), summing to 6.7 min.", "Our DFT code, r²SCAN single point with band energies (8 atoms, 735 k-points, bands at 210 k-points, spin-polarised): 30 s on 16 vCPUs (AMD EPYC).", "Our DFT code, r²SCAN single point with density of states (8 atoms, 144 k-points, 1,152-point k-mesh for the density of states, spin-polarised): 15 s on 16 vCPUs (AMD EPYC).", "Our DFT code, r²SCAN+SOC single point with density of states (8 atoms, 144 k-points, 1,152-point k-mesh for the density of states): 29 s on 16 vCPUs (AMD EPYC).", "Together these used 3.8 vCPU-hours."]}}